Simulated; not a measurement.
{"formula": "ZrN", "space_group": "Fm-3m", "property": "relaxed structure and ground state", "method": {"name": "BLYP", "program": "dft", "in_general": "The crystal is relaxed with density functional theory in a plane-wave PAW code, using BLYP, a GGA functional, with spin. DFT starts from a learned potential's guess (PET-MAD or PET-OMat) where that lies near the starting structure, and from the starting structure too where the guess goes far. A few collinear magnetic orders are tried wherever a moment survives, and the relaxation keeps the starting symmetry unless such an order lowers it. All this is at 0 K, for perfectly ordered crystals, without zero-point energy, spin–orbit coupling, a Hubbard U or long-range dispersion forces."}, "structure": {"cell": {"a": 4.647}, "sites": [["Zr", "4a", 0, 0, 0], ["N", "4b", 0.5, 0.5, 0.5]], "relaxed_in": "BLYP", "starting_structure": "a measured one from the Crystallography Open Database", "before_relaxation": {"space_group": "Fm-3m", "cell": {"a": 4.578}, "sites": [["Zr", "4a", 0, 0, 0], ["N", "4b", 0.5, 0.5, 0.5]]}}, "values": {"volume_Å3_per_atom": 12.54, "density_g_per_cm3": 6.97, "formation_energy_eV_per_atom": -1.661, "band_gap_eV": 0.0, "magnetic_order": "none"}, "measured": ["Measured at an unlisted temperature: a = 4.578 Å (Monatshefte für Chemie 106, 1137, 1975; COD 1538058). The relaxed volume is 4.6% larger."], "notes_on_the_results": {"notes": ["Relaxed ZrN: space group Fm-3m, 2 atoms in the primitive cell, 12.54 Å³ per atom, 6.97 g/cm³", "Neighbours: Zr has 6 N at 2.32 Å and 12 Zr at 3.29 Å [ZrN₆ octahedron]. N has 6 Zr at 2.32 Å.", "Formation energy: −1.661 eV per atom, from hcp Zr (space group P6_3/mmc) and N₂ molecules.", "Magnetism: no moments. No lower state came from starting with parallel spins.", "Band gap (BLYP): none, so it is a metal. The density of states at the Fermi level, averaged over about 0.1 eV, is 0.36 per eV per atom."]}, "run_times": {"this_calculation": ["BLYP single point, 4 runs (2 atoms): from 1 s (7×7×7 k-mesh, spin-polarised) to 3 s (13×13×13 k-mesh, spin-polarised, light settings) on 4 vCPUs, summing to 6 s.", "BLYP relaxation, 2 runs (2 atoms): 3 s (15×15×15 k-mesh, 5 steps) and 7 s (20×20×20 k-mesh, 4 steps) on 4 vCPUs.", "BLYP single point with band energies (2 atoms, 12×12×12 k-mesh, bands at 256 k-points): 1 s on 4 vCPUs (AMD EPYC).", "Together these used 68 vCPU-seconds."]}}